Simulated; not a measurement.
{"material": "amorphous BaSiO₃ on GaN", "family": "amorphous insulators on GaN and silicon carbide", "design": {"channel": "GaN", "host": "Ba", "guest": "Si", "share": 0.5, "nitrogen": 0}, "what": "one periodic stack of amorphous BaSiO₃ and GaN(0001), with two interfaces", "formula": "Ba22Ga120H18N120O75Si22", "method": "Quenched from the melt with the learned potential PET-MAD, and partly relaxed in r²SCAN with the channel's inner planes held. The barriers use this stack's line-up, HSE06 edges for the channel, and dielectric-dependent PBE0 edges for the vibrating glass. The channel is two mirrored halves, whose backs are capped with hydrogen and face each other across a gap.", "check_against_measurements": {"summary": "Barriers for holes were compared with 18 photoemission values from three groups, mostly of simple oxides on GaN. A change of insulator within one group's values was 0.63 eV off, against 1.03 eV for predicting no change, but among the metal oxides alone it was hardly better than predicting no change. Barriers for electrons failed the same check (1.6 eV off, no better than no change), and oxynitrides, the interface's own dipole and the other properties are unchecked.", "properties": {"barrier for holes": {"bar": "missed, with an error in a change of 0.63 eV, where 0.5 was allowed and predicting no change gives 1.03", "least_change_taken_as_resolved": "0.65 eV"}}, "failed": {"barrier for electrons": "an error in a change of 1.63 eV, against a bar of 0.50 and 1.60 for predicting no change"}}, "known_limit": "Against 12 measured cases on GaN and SiC, ten of this method's conduction edges were within about 0.8 eV, as often high as low. MgO's was about 3 eV too low, and that of an oxide of Al and Ti 1.5 eV too high. So a change in the barrier for electrons between insulators was no better than predicting none.", "caveats": ["By our own rule, a cell is partly crystallised if its cations' strongest Bragg peak is over half a perfect crystal's. Glassy ones have 0.15 to 0.4 of it, and some lie between.", "The hybrid's gaps of these glasses can miss those of real films by about 2 eV either way. Silica's is 9.9 eV against a measured 8.9 (Afanas'ev and Stesmans, 2000), and MgO's barriers on GaN are 2.3 eV for holes and 0.1 for electrons, against a measured 1.2 and 2.8 (Supardan and colleagues, 2019)."], "against_photoemission": "This very pair wasn't compared. In the check's SiO₂ on GaN, the barrier for holes is within 0.1 eV of the median of 2 series of measurements (whose values span 1.2 eV). This design may miss by another amount.", "quench_ps": 13.8, "partly_crystallised": false, "strongest_bragg_peak_of_the_cations": 0.166, "barriers_ev": {"electrons": 2.791, "holes": 0.96}, "r2scan_gap_at_one_k_point_ev": 1.863, "largest_force_left_ev_angstrom": 0.412, "structure_from_learned_potential": {"lattice_angstrom": [[9.567, 5.524, 0.0], [-9.567, 5.524, 0.0], [0.0, 0.0, 51.398]], "sites_fractional": [["Ga", 0.9977, 0.4988, 0.5477], ["Ga", 0.1605, 0.8323, 0.5468], ["Ga", 0.9909, 0.9949, 0.5494], ["Ga", 0.1635, 0.3358, 0.5437], ["Ga", 0.3341, 0.67, 0.5432], ["Ga", 0.3251, 0.1657, 0.5472], ["Ga", 0.493, 0.5015, 0.5452], ["Ga", 0.6794, 0.8276, 0.5447], ["Ga", 0.4962, 0.9971, 0.5461], ["Ga", 0.6674, 0.3388, 0.5398], ["Ga", 0.8275, 0.6848, 0.5455], ["Ga", 0.8349, 0.1697, 0.5466], ["N", 0.1637, 0.6666, 0.5342], ["N", 0.33, 0.0003, 0.5344], ["N", 0.1616, 0.166, 0.5338], ["N", 0.3307, 0.5029, 0.5314], ["N", 0.5081, 0.8355, 0.5342], ["N", 0.4952, 0.3321, 0.5347], ["N", 0.6547, 0.6552, 0.5303], ["N", 0.8338, 0.0056, 0.5336], ["N", 0.6635, 0.1677, 0.5344], ["N", 0.8332, 0.511, 0.5351], ["N", 0.0012, 0.8385, 0.533], ["N", 0.9958, 0.3352, 0.5327], ["Ga", 0.1656, 0.6666, 0.4957], ["Ga", 0.3321, 0.9999, 0.496], ["Ga", 0.165, 0.1655, 0.496], ["Ga", 0.3332, 0.5003, 0.4943], ["Ga", 0.502, 0.8335, 0.4955], ["Ga", 0.4972, 0.3332, 0.4951], ["Ga", 0.6653, 0.6652, 0.4939], ["Ga", 0.835, 0.0013, 0.4958], ["Ga", 0.6668, 0.165, 0.4951], ["Ga", 0.8358, 0.504, 0.4955], ["Ga", 0.0007, 0.8352, 0.4956], ["Ga", 0.9995, 0.3336, 0.4953], ["N", 0.0, 0.5, 0.4829], ["N", 0.1667, 0.8333, 0.4829], ["N", 0.0, 0.0, 0.4829], ["N", 0.1667, 0.3333, 0.4829], ["N", 0.3333, 0.6667, 0.4829], ["N", 0.3333, 0.1667, 0.4829], ["N", 0.5, 0.5, 0.4829], ["N", 0.6667, 0.8333, 0.4829], ["N", 0.5, 0.0, 0.4829], ["N", 0.6667, 0.3333, 0.4829], ["N", 0.8333, 0.6667, 0.4829], ["N", 0.8333, 0.1667, 0.4829], ["Ga", 0.0, 0.5, 0.4448], ["Ga", 0.1667, 0.8333, 0.4448], ["Ga", 0.0, 0.0, 0.4448], ["Ga", 0.1667, 0.3333, 0.4448], ["Ga", 0.3333, 0.6667, 0.4448], ["Ga", 0.3333, 0.1667, 0.4448], ["Ga", 0.5, 0.5, 0.4448], ["Ga", 0.6667, 0.8333, 0.4448], ["Ga", 0.5, 0.0, 0.4448], ["Ga", 0.6667, 0.3333, 0.4448], ["Ga", 0.8333, 0.6667, 0.4448], ["Ga", 0.8333, 0.1667, 0.4448], ["N", 0.1667, 0.6667, 0.4324], ["N", 0.3333, 1.0, 0.4324], ["N", 0.1667, 0.1667, 0.4324], ["N", 0.3333, 0.5, 0.4324], ["N", 0.5, 0.8333, 0.4324], ["N", 0.5, 0.3333, 0.4324], ["N", 0.6667, 0.6667, 0.4324], ["N", 0.8333, 1.0, 0.4324], ["N", 0.6667, 0.1667, 0.4324], ["N", 0.8333, 0.5, 0.4324], ["N", 0.0, 0.8333, 0.4324], ["N", 1.0, 0.3333, 0.4324], ["Ga", 0.1667, 0.6667, 0.3943], ["Ga", 0.3333, 1.0, 0.3943], ["Ga", 0.1667, 0.1667, 0.3943], ["Ga", 0.3333, 0.5, 0.3943], ["Ga", 0.5, 0.8333, 0.3943], ["Ga", 0.5, 0.3333, 0.3943], ["Ga", 0.6667, 0.6667, 0.3943], ["Ga", 0.8333, 1.0, 0.3943], ["Ga", 0.6667, 0.1667, 0.3943], ["Ga", 0.8333, 0.5, 0.3943], ["Ga", 0.0, 0.8333, 0.3943], ["Ga", 1.0, 0.3333, 0.3943], ["N", 0.0, 0.5, 0.3818], ["N", 0.1667, 0.8333, 0.3818], ["N", 0.0, 0.0, 0.3818], ["N", 0.1667, 0.3333, 0.3818], ["N", 0.3333, 0.6667, 0.3818], ["N", 0.3333, 0.1667, 0.3818], ["N", 0.5, 0.5, 0.3818], ["N", 0.6667, 0.8333, 0.3818], ["N", 0.5, 0.0, 0.3818], ["N", 0.6667, 0.3333, 0.3818], ["N", 0.8333, 0.6667, 0.3818], ["N", 0.8333, 0.1667, 0.3818], ["Ga", 0.0, 0.5, 0.3438], ["Ga", 0.1667, 0.8333, 0.3438], ["Ga", 0.0, 0.0, 0.3438], ["Ga", 0.1667, 0.3333, 0.3438], ["Ga", 0.3333, 0.6667, 0.3438], ["Ga", 0.3333, 0.1667, 0.3438], ["Ga", 0.5, 0.5, 0.3438], ["Ga", 0.6667, 0.8333, 0.3438], ["Ga", 0.5, 0.0, 0.3438], ["Ga", 0.6667, 0.3333, 0.3438], ["Ga", 0.8333, 0.6667, 0.3438], ["Ga", 0.8333, 0.1667, 0.3438], ["N", 0.1667, 0.6667, 0.3313], ["N", 0.3333, 1.0, 0.3313], ["N", 0.1667, 0.1667, 0.3313], ["N", 0.3333, 0.5, 0.3313], ["N", 0.5, 0.8333, 0.3313], ["N", 0.5, 0.3333, 0.3313], ["N", 0.6667, 0.6667, 0.3313], ["N", 0.8333, 1.0, 0.3313], ["N", 0.6667, 0.1667, 0.3313], ["N", 0.8333, 0.5, 0.3313], ["N", 0.0, 0.8333, 0.3313], ["N", 1.0, 0.3333, 0.3313], ["H", 0.3333, 1.0, 0.3115], ["H", 0.1667, 0.1667, 0.3115], ["H", 0.3333, 0.5, 0.3115], ["H", 0.5, 0.8333, 0.3115], ["H", 0.6667, 0.6667, 0.3115], ["H", 0.6667, 0.1667, 0.3115], ["H", 0.8333, 0.5, 0.3115], ["H", 0.0, 0.8333, 0.3115], ["H", 1.0, 0.3333, 0.3115], ["Ga", 0.9989, 0.4925, 0.003], ["Ga", 0.1541, 0.8159, 0.0009], ["Ga", 0.9779, 0.9829, 0.9985], ["Ga", 0.1625, 0.3261, 0.0058], ["Ga", 0.3316, 0.6607, 0.9963], ["Ga", 0.3337, 0.1696, 0.9975], ["Ga", 0.5145, 0.5167, 0.9975], ["Ga", 0.6463, 0.8098, 0.9997], ["Ga", 0.5029, 0.0012, 0.9968], ["Ga", 0.6689, 0.354, 0.0016], ["Ga", 0.8208, 0.6459, 0.0023], ["Ga", 0.8317, 0.1632, 0.9998], ["N", 0.1679, 0.6601, 0.0136], ["N", 0.3282, 0.9944, 0.0091], ["N", 0.1553, 0.153, 0.0103], ["N", 0.3309, 0.4946, 0.0109], ["N", 0.4915, 0.8323, 0.0111], ["N", 0.4936, 0.3368, 0.0123], ["N", 0.6715, 0.6668, 0.0155], ["N", 0.8158, 0.9881, 0.012], ["N", 0.6656, 0.1744, 0.0095], ["N", 0.8396, 0.4962, 0.0161], ["N", 0.9902, 0.8241, 0.0115], ["N", 0.9968, 0.325, 0.0141], ["Ga", 0.168, 0.6662, 0.0508], ["Ga", 0.3334, 0.9992, 0.049], ["Ga", 0.1655, 0.163, 0.0503], ["Ga", 0.3353, 0.5019, 0.0501], ["Ga", 0.4986, 0.8333, 0.0496], ["Ga", 0.4988, 0.3345, 0.0501], ["Ga", 0.6671, 0.6669, 0.0519], ["Ga", 0.8305, 0.9976, 0.05], ["Ga", 0.6662, 0.1676, 0.0495], ["Ga", 0.8341, 0.4999, 0.0526], ["Ga", 0.9984, 0.832, 0.0502], ["Ga", 0.9986, 0.3324, 0.0518], ["N", 0.0, 0.5, 0.063], ["N", 0.1667, 0.8333, 0.063], ["N", 0.0, 0.0, 0.063], ["N", 0.1667, 0.3333, 0.063], ["N", 0.3333, 0.6667, 0.063], ["N", 0.3333, 0.1667, 0.063], ["N", 0.5, 0.5, 0.063], ["N", 0.6667, 0.8333, 0.063], ["N", 0.5, 0.0, 0.063], ["N", 0.6667, 0.3333, 0.063], ["N", 0.8333, 0.6667, 0.063], ["N", 0.8333, 0.1667, 0.063], ["Ga", 0.0, 0.5, 0.1011], ["Ga", 0.1667, 0.8333, 0.1011], ["Ga", 0.0, 0.0, 0.1011], ["Ga", 0.1667, 0.3333, 0.1011], ["Ga", 0.3333, 0.6667, 0.1011], ["Ga", 0.3333, 0.1667, 0.1011], ["Ga", 0.5, 0.5, 0.1011], ["Ga", 0.6667, 0.8333, 0.1011], ["Ga", 0.5, 0.0, 0.1011], ["Ga", 0.6667, 0.3333, 0.1011], ["Ga", 0.8333, 0.6667, 0.1011], ["Ga", 0.8333, 0.1667, 0.1011], ["N", 0.1667, 0.6667, 0.1135], ["N", 0.3333, 1.0, 0.1135], ["N", 0.1667, 0.1667, 0.1135], ["N", 0.3333, 0.5, 0.1135], ["N", 0.5, 0.8333, 0.1135], ["N", 0.5, 0.3333, 0.1135], ["N", 0.6667, 0.6667, 0.1135], ["N", 0.8333, 1.0, 0.1135], ["N", 0.6667, 0.1667, 0.1135], ["N", 0.8333, 0.5, 0.1135], ["N", 0.0, 0.8333, 0.1135], ["N", 1.0, 0.3333, 0.1135], ["Ga", 0.1667, 0.6667, 0.1516], ["Ga", 0.3333, 1.0, 0.1516], ["Ga", 0.1667, 0.1667, 0.1516], ["Ga", 0.3333, 0.5, 0.1516], ["Ga", 0.5, 0.8333, 0.1516], ["Ga", 0.5, 0.3333, 0.1516], ["Ga", 0.6667, 0.6667, 0.1516], ["Ga", 0.8333, 1.0, 0.1516], ["Ga", 0.6667, 0.1667, 0.1516], ["Ga", 0.8333, 0.5, 0.1516], ["Ga", 0.0, 0.8333, 0.1516], ["Ga", 1.0, 0.3333, 0.1516], ["N", 0.0, 0.5, 0.164], ["N", 0.1667, 0.8333, 0.164], ["N", 0.0, 0.0, 0.164], ["N", 0.1667, 0.3333, 0.164], ["N", 0.3333, 0.6667, 0.164], ["N", 0.3333, 0.1667, 0.164], ["N", 0.5, 0.5, 0.164], ["N", 0.6667, 0.8333, 0.164], ["N", 0.5, 0.0, 0.164], ["N", 0.6667, 0.3333, 0.164], ["N", 0.8333, 0.6667, 0.164], ["N", 0.8333, 0.1667, 0.164], ["Ga", 0.0, 0.5, 0.2021], ["Ga", 0.1667, 0.8333, 0.2021], ["Ga", 0.0, 0.0, 0.2021], ["Ga", 0.1667, 0.3333, 0.2021], ["Ga", 0.3333, 0.6667, 0.2021], ["Ga", 0.3333, 0.1667, 0.2021], ["Ga", 0.5, 0.5, 0.2021], ["Ga", 0.6667, 0.8333, 0.2021], ["Ga", 0.5, 0.0, 0.2021], ["Ga", 0.6667, 0.3333, 0.2021], ["Ga", 0.8333, 0.6667, 0.2021], ["Ga", 0.8333, 0.1667, 0.2021], ["N", 0.1667, 0.6667, 0.2146], ["N", 0.3333, 1.0, 0.2146], ["N", 0.1667, 0.1667, 0.2146], ["N", 0.3333, 0.5, 0.2146], ["N", 0.5, 0.8333, 0.2146], ["N", 0.5, 0.3333, 0.2146], ["N", 0.6667, 0.6667, 0.2146], ["N", 0.8333, 1.0, 0.2146], ["N", 0.6667, 0.1667, 0.2146], ["N", 0.8333, 0.5, 0.2146], ["N", 0.0, 0.8333, 0.2146], ["N", 1.0, 0.3333, 0.2146], ["H", 0.3333, 1.0, 0.2344], ["H", 0.1667, 0.1667, 0.2344], ["H", 0.3333, 0.5, 0.2344], ["H", 0.5, 0.8333, 0.2344], ["H", 0.6667, 0.6667, 0.2344], ["H", 0.6667, 0.1667, 0.2344], ["H", 0.8333, 0.5, 0.2344], ["H", 0.0, 0.8333, 0.2344], ["H", 1.0, 0.3333, 0.2344], ["O", 0.1621, 0.3805, 0.6623], ["Si", 0.622, 0.5721, 0.6683], ["O", 0.5561, 0.2769, 0.7595], ["Ba", 0.5974, 0.7097, 0.7299], ["O", 0.8723, 0.3425, 0.7864], ["O", 0.1289, 0.9262, 0.8537], ["Si", 0.8913, 0.3173, 0.5994], ["Ba", 0.5821, 0.3343, 0.9361], ["O", 0.4909, 0.5426, 0.6866], ["Ba", 0.5116, 0.2003, 0.6227], ["Si", 0.9989, 0.0421, 0.7284], ["O", 0.9118, 0.9383, 0.9635], ["Ba", 0.8812, 0.0839, 0.7826], ["Ba", 0.7797, 0.8538, 0.6177], ["O", 0.2589, 0.64, 0.9622], ["O", 0.641, 0.0062, 0.8064], ["O", 0.4325, 0.7516, 0.7898], ["Ba", 0.8449, 0.7004, 0.9297], ["Si", 0.5621, 0.4024, 0.742], ["Si", 0.1385, 0.2719, 0.8215], ["O", 0.3208, 0.1809, 0.5833], ["O", 0.5921, 0.5287, 0.91], ["O", 0.9747, 0.1742, 0.7333], ["Ba", 0.7628, 0.1096, 0.8575], ["O", 0.2051, 0.8408, 0.7246], ["Ba", 0.4068, 0.351, 0.8691], ["O", 0.178, 0.1298, 0.8883], ["O", 0.872, 0.9101, 0.7124], ["O", 0.4601, 0.9625, 0.5811], ["Si", 0.8882, 0.0551, 0.9473], ["O", 0.8392, 0.1765, 0.582], ["Si", 0.3996, 0.9015, 0.8841], ["O", 0.0195, 0.1247, 0.9274], ["Ba", 0.9817, 0.7289, 0.7591], ["O", 0.5075, 0.3233, 0.7127], ["O", 0.2955, 0.4974, 0.6209], ["O", 0.7672, 0.3117, 0.6168], ["O", 0.5337, 0.8366, 0.6176], ["O", 0.1916, 0.9928, 0.6188], ["O", 0.7974, 0.8018, 0.5691], ["O", 0.6374, 0.4278, 0.6668], ["O", 0.4491, 0.1548, 0.6722], ["O", 0.295, 0.7416, 0.8765], ["O", 0.9785, 0.4789, 0.9679], ["Si", 0.1715, 0.025, 0.827], ["Si", 0.0997, 0.2158, 0.9013], ["Ba", 0.8517, 0.3373, 0.7362], ["O", 0.6528, 0.8595, 0.6844], ["Si", 0.1024, 0.6139, 0.9533], ["O", 0.2497, 0.3839, 0.8412], ["Si", 0.9415, 0.3925, 0.8151], ["O", 0.0768, 0.1026, 0.8284], ["Ba", 0.2603, 0.3484, 0.7039], ["O", 0.14, 0.6639, 0.6855], ["O", 0.0461, 0.8689, 0.9044], ["O", 0.6574, 0.167, 0.9186], ["O", 0.4782, 0.8996, 0.9125], ["O", 0.7176, 0.5391, 0.7421], ["O", 0.7655, 0.6948, 0.6832], ["O", 0.3464, 0.6747, 0.5815], ["Ba", 0.425, 0.6191, 0.9253], ["Si", 0.1435, 0.8248, 0.6118], ["O", 0.3356, 0.1435, 0.8273], ["O", 0.9884, 0.273, 0.8236], ["Si", 0.1928, 0.6909, 0.7157], ["O", 0.996, 0.9681, 0.7563], ["O", 0.3126, 0.9891, 0.8912], ["O", 0.1485, 0.0903, 0.7148], ["O", 0.2319, 0.372, 0.9054], ["Ba", 0.2673, 0.9642, 0.9409], ["O", 0.6293, 0.9355, 0.7563], ["Si", 0.6065, 0.0201, 0.9317], ["O", 0.8908, 0.1712, 0.9664], ["Si", 0.3332, 0.5168, 0.5903], ["O", 0.113, 0.8008, 0.5811], ["O", 0.9149, 0.9447, 0.6614], ["O", 0.1336, 0.9182, 0.803], ["Si", 0.1564, 0.3501, 0.6322], ["O", 0.0778, 0.6105, 0.9228], ["O", 0.9602, 0.4591, 0.5819], ["Ba", 0.2726, 0.1225, 0.7669], ["O", 0.5313, 0.6654, 0.9741], ["O", 0.0378, 0.0434, 0.5841], ["O", 0.1815, 0.221, 0.6231], ["O", 0.4382, 0.4387, 0.7488], ["O", 0.3467, 0.701, 0.7185], ["Si", 0.1561, 0.9712, 0.884], ["O", 0.3615, 0.1932, 0.9629], ["Ba", 0.082, 0.4932, 0.8777], ["Si", 0.178, 0.1119, 0.6012], ["O", 0.0829, 0.57, 0.7362], ["O", 0.0804, 0.5457, 0.8159], ["O", 0.6981, 0.5061, 0.9758], ["O", 0.7028, 0.2699, 0.6954], ["O", 0.1784, 0.2852, 0.7911], ["Ba", 0.1352, 0.9221, 0.6758], ["O", 0.1944, 0.391, 0.5776], ["O", 0.0958, 0.7528, 0.9662], ["O", 0.7299, 0.9732, 0.9334], ["O", 0.0257, 0.7315, 0.6321], ["O", 0.5264, 0.9983, 0.9602], ["Ba", 0.5902, 0.2166, 0.8059], ["O", 0.4355, 0.9855, 0.7767], ["O", 0.0103, 0.3328, 0.621], ["O", 0.8228, 0.3583, 0.8373], ["O", 0.2868, 0.8149, 0.6183], ["O", 0.5019, 0.9859, 0.8609], ["O", 0.6117, 0.6246, 0.6402], ["Ba", 0.2552, 0.5249, 0.7704], ["Si", 0.5344, 0.9157, 0.7824], ["Ba", 0.4054, 0.6906, 0.6611], ["O", 0.9851, 0.2205, 0.8833], ["Ba", 0.4855, 0.9975, 0.7236], ["O", 0.4761, 0.5264, 0.5804], ["Si", 0.5736, 0.2892, 0.6869], ["Ba", 0.929, 0.492, 0.6558], ["Si", 0.4147, 0.8287, 0.5999], ["Si", 0.7997, 0.8627, 0.6831], ["Ba", 0.2854, 0.8027, 0.8241]]}, "structure_after_r2scan": {"lattice_angstrom": [[9.567, 5.524, 0.0], [-9.567, 5.524, 0.0], [0.0, 0.0, 51.398]], "sites_fractional": [["Ga", 0.0022, 0.5003, 0.548], ["Ga", 0.1662, 0.8334, 0.5466], ["Ga", 0.995, 0.9943, 0.5504], ["Ga", 0.1672, 0.3361, 0.5441], ["Ga", 0.3375, 0.6699, 0.5435], ["Ga", 0.3295, 0.1668, 0.5472], ["Ga", 0.4971, 0.5019, 0.5449], ["Ga", 0.6826, 0.8292, 0.5452], ["Ga", 0.5005, 0.996, 0.5466], ["Ga", 0.6695, 0.3379, 0.5401], ["Ga", 0.831, 0.685, 0.5455], ["Ga", 0.8388, 0.1721, 0.5473], ["N", 0.1678, 0.6671, 0.534], ["N", 0.3354, 0.0015, 0.5346], ["N", 0.1648, 0.1661, 0.534], ["N", 0.3344, 0.5034, 0.5314], ["N", 0.5107, 0.8345, 0.5338], ["N", 0.4986, 0.333, 0.5342], ["N", 0.6589, 0.6574, 0.5304], ["N", 0.8382, 0.0074, 0.5342], ["N", 0.6669, 0.1677, 0.5345], ["N", 0.8359, 0.5105, 0.5353], ["N", 0.0054, 0.8387, 0.5332], ["N", 0.9998, 0.3366, 0.5328], ["Ga", 0.1663, 0.6666, 0.4958], ["Ga", 0.3331, 0.0002, 0.4962], ["Ga", 0.1653, 0.1655, 0.4963], ["Ga", 0.3334, 0.5003, 0.4945], ["Ga", 0.5024, 0.8334, 0.4956], ["Ga", 0.4977, 0.3331, 0.4952], ["Ga", 0.6655, 0.6656, 0.494], ["Ga", 0.8356, 0.0017, 0.4962], ["Ga", 0.667, 0.1647, 0.4954], ["Ga", 0.8361, 0.5042, 0.4957], ["Ga", 0.0014, 0.8356, 0.4958], ["Ga", 0.0001, 0.3337, 0.4955], ["N", 0.0, 0.5, 0.4829], ["N", 0.1667, 0.8333, 0.4829], ["N", 0.0, 0.0, 0.4829], ["N", 0.1667, 0.3333, 0.4829], ["N", 0.3333, 0.6667, 0.4829], ["N", 0.3333, 0.1667, 0.4829], ["N", 0.5, 0.5, 0.4829], ["N", 0.6667, 0.8333, 0.4829], ["N", 0.5, 0.0, 0.4829], ["N", 0.6667, 0.3333, 0.4829], ["N", 0.8333, 0.6667, 0.4829], ["N", 0.8333, 0.1667, 0.4829], ["Ga", 0.0, 0.5, 0.4448], ["Ga", 0.1667, 0.8333, 0.4448], ["Ga", 0.0, 0.0, 0.4448], ["Ga", 0.1667, 0.3333, 0.4448], ["Ga", 0.3333, 0.6667, 0.4448], ["Ga", 0.3333, 0.1667, 0.4448], ["Ga", 0.5, 0.5, 0.4448], ["Ga", 0.6667, 0.8333, 0.4448], ["Ga", 0.5, 0.0, 0.4448], ["Ga", 0.6667, 0.3333, 0.4448], ["Ga", 0.8333, 0.6667, 0.4448], ["Ga", 0.8333, 0.1667, 0.4448], ["N", 0.1667, 0.6667, 0.4324], ["N", 0.3333, 1.0, 0.4324], ["N", 0.1667, 0.1667, 0.4324], ["N", 0.3333, 0.5, 0.4324], ["N", 0.5, 0.8333, 0.4324], ["N", 0.5, 0.3333, 0.4324], ["N", 0.6667, 0.6667, 0.4324], ["N", 0.8333, 1.0, 0.4324], ["N", 0.6667, 0.1667, 0.4324], ["N", 0.8333, 0.5, 0.4324], ["N", 0.0, 0.8333, 0.4324], ["N", 1.0, 0.3333, 0.4324], ["Ga", 0.1667, 0.6667, 0.3943], ["Ga", 0.3333, 1.0, 0.3943], ["Ga", 0.1667, 0.1667, 0.3943], ["Ga", 0.3333, 0.5, 0.3943], ["Ga", 0.5, 0.8333, 0.3943], ["Ga", 0.5, 0.3333, 0.3943], ["Ga", 0.6667, 0.6667, 0.3943], ["Ga", 0.8333, 1.0, 0.3943], ["Ga", 0.6667, 0.1667, 0.3943], ["Ga", 0.8333, 0.5, 0.3943], ["Ga", 0.0, 0.8333, 0.3943], ["Ga", 1.0, 0.3333, 0.3943], ["N", 0.0, 0.5, 0.3818], ["N", 0.1667, 0.8333, 0.3818], ["N", 0.0, 0.0, 0.3818], ["N", 0.1667, 0.3333, 0.3818], ["N", 0.3333, 0.6667, 0.3818], ["N", 0.3333, 0.1667, 0.3818], ["N", 0.5, 0.5, 0.3818], ["N", 0.6667, 0.8333, 0.3818], ["N", 0.5, 0.0, 0.3818], ["N", 0.6667, 0.3333, 0.3818], ["N", 0.8333, 0.6667, 0.3818], ["N", 0.8333, 0.1667, 0.3818], ["Ga", 0.0, 0.5, 0.3438], ["Ga", 0.1667, 0.8333, 0.3438], ["Ga", 0.0, 0.0, 0.3438], ["Ga", 0.1667, 0.3333, 0.3438], ["Ga", 0.3333, 0.6667, 0.3438], ["Ga", 0.3333, 0.1667, 0.3438], ["Ga", 0.5, 0.5, 0.3438], ["Ga", 0.6667, 0.8333, 0.3438], ["Ga", 0.5, 0.0, 0.3438], ["Ga", 0.6667, 0.3333, 0.3438], ["Ga", 0.8333, 0.6667, 0.3438], ["Ga", 0.8333, 0.1667, 0.3438], ["N", 0.1667, 0.6667, 0.3313], ["N", 0.3333, 1.0, 0.3313], ["N", 0.1667, 0.1667, 0.3313], ["N", 0.3333, 0.5, 0.3313], ["N", 0.5, 0.8333, 0.3313], ["N", 0.5, 0.3333, 0.3313], ["N", 0.6667, 0.6667, 0.3313], ["N", 0.8333, 1.0, 0.3313], ["N", 0.6667, 0.1667, 0.3313], ["N", 0.8333, 0.5, 0.3313], ["N", 0.0, 0.8333, 0.3313], ["N", 1.0, 0.3333, 0.3313], ["H", 0.3333, 1.0, 0.3115], ["H", 0.1667, 0.1667, 0.3115], ["H", 0.3333, 0.5, 0.3115], ["H", 0.5, 0.8333, 0.3115], ["H", 0.6667, 0.6667, 0.3115], ["H", 0.6667, 0.1667, 0.3115], ["H", 0.8333, 0.5, 0.3115], ["H", 0.0, 0.8333, 0.3115], ["H", 1.0, 0.3333, 0.3115], ["Ga", 0.0018, 0.4942, 0.0027], ["Ga", 0.155, 0.8178, 0.0009], ["Ga", 0.9842, 0.9873, 0.998], ["Ga", 0.1593, 0.3249, 0.0044], ["Ga", 0.3336, 0.6644, 0.9969], ["Ga", 0.3355, 0.1681, 0.9975], ["Ga", 0.5148, 0.5176, 0.9978], ["Ga", 0.6491, 0.811, 0.9998], ["Ga", 0.5103, 0.0014, 0.9979], ["Ga", 0.6707, 0.3543, 0.0004], ["Ga", 0.8213, 0.646, 0.0016], ["Ga", 0.8384, 0.1667, 0.0002], ["N", 0.1689, 0.6621, 0.0137], ["N", 0.3323, 0.9937, 0.0094], ["N", 0.1588, 0.1553, 0.0106], ["N", 0.3302, 0.4947, 0.0105], ["N", 0.4947, 0.8313, 0.0121], ["N", 0.4957, 0.3372, 0.0121], ["N", 0.6729, 0.6663, 0.0157], ["N", 0.8191, 0.9885, 0.0115], ["N", 0.6707, 0.1764, 0.0098], ["N", 0.8414, 0.497, 0.0155], ["N", 0.9908, 0.8255, 0.0114], ["N", 0.999, 0.329, 0.0151], ["Ga", 0.1678, 0.6663, 0.0507], ["Ga", 0.3338, 0.9989, 0.049], ["Ga", 0.1658, 0.1637, 0.05], ["Ga", 0.3344, 0.5011, 0.0497], ["Ga", 0.4988, 0.8329, 0.0499], ["Ga", 0.4992, 0.3346, 0.0499], ["Ga", 0.6674, 0.6669, 0.0519], ["Ga", 0.8307, 0.9974, 0.0497], ["Ga", 0.6673, 0.1686, 0.0494], ["Ga", 0.8343, 0.4999, 0.0521], ["Ga", 0.9979, 0.832, 0.0499], ["Ga", 0.9993, 0.3333, 0.0521], ["N", 0.0, 0.5, 0.063], ["N", 0.1667, 0.8333, 0.063], ["N", 0.0, 0.0, 0.063], ["N", 0.1667, 0.3333, 0.063], ["N", 0.3333, 0.6667, 0.063], ["N", 0.3333, 0.1667, 0.063], ["N", 0.5, 0.5, 0.063], ["N", 0.6667, 0.8333, 0.063], ["N", 0.5, 0.0, 0.063], ["N", 0.6667, 0.3333, 0.063], ["N", 0.8333, 0.6667, 0.063], ["N", 0.8333, 0.1667, 0.063], ["Ga", 0.0, 0.5, 0.1011], ["Ga", 0.1667, 0.8333, 0.1011], ["Ga", 0.0, 0.0, 0.1011], ["Ga", 0.1667, 0.3333, 0.1011], ["Ga", 0.3333, 0.6667, 0.1011], ["Ga", 0.3333, 0.1667, 0.1011], ["Ga", 0.5, 0.5, 0.1011], ["Ga", 0.6667, 0.8333, 0.1011], ["Ga", 0.5, 0.0, 0.1011], ["Ga", 0.6667, 0.3333, 0.1011], ["Ga", 0.8333, 0.6667, 0.1011], ["Ga", 0.8333, 0.1667, 0.1011], ["N", 0.1667, 0.6667, 0.1135], ["N", 0.3333, 1.0, 0.1135], ["N", 0.1667, 0.1667, 0.1135], ["N", 0.3333, 0.5, 0.1135], ["N", 0.5, 0.8333, 0.1135], ["N", 0.5, 0.3333, 0.1135], ["N", 0.6667, 0.6667, 0.1135], ["N", 0.8333, 1.0, 0.1135], ["N", 0.6667, 0.1667, 0.1135], ["N", 0.8333, 0.5, 0.1135], ["N", 0.0, 0.8333, 0.1135], ["N", 1.0, 0.3333, 0.1135], ["Ga", 0.1667, 0.6667, 0.1516], ["Ga", 0.3333, 1.0, 0.1516], ["Ga", 0.1667, 0.1667, 0.1516], ["Ga", 0.3333, 0.5, 0.1516], ["Ga", 0.5, 0.8333, 0.1516], ["Ga", 0.5, 0.3333, 0.1516], ["Ga", 0.6667, 0.6667, 0.1516], ["Ga", 0.8333, 1.0, 0.1516], ["Ga", 0.6667, 0.1667, 0.1516], ["Ga", 0.8333, 0.5, 0.1516], ["Ga", 0.0, 0.8333, 0.1516], ["Ga", 1.0, 0.3333, 0.1516], ["N", 0.0, 0.5, 0.164], ["N", 0.1667, 0.8333, 0.164], ["N", 0.0, 0.0, 0.164], ["N", 0.1667, 0.3333, 0.164], ["N", 0.3333, 0.6667, 0.164], ["N", 0.3333, 0.1667, 0.164], ["N", 0.5, 0.5, 0.164], ["N", 0.6667, 0.8333, 0.164], ["N", 0.5, 0.0, 0.164], ["N", 0.6667, 0.3333, 0.164], ["N", 0.8333, 0.6667, 0.164], ["N", 0.8333, 0.1667, 0.164], ["Ga", 0.0, 0.5, 0.2021], ["Ga", 0.1667, 0.8333, 0.2021], ["Ga", 0.0, 0.0, 0.2021], ["Ga", 0.1667, 0.3333, 0.2021], ["Ga", 0.3333, 0.6667, 0.2021], ["Ga", 0.3333, 0.1667, 0.2021], ["Ga", 0.5, 0.5, 0.2021], ["Ga", 0.6667, 0.8333, 0.2021], ["Ga", 0.5, 0.0, 0.2021], ["Ga", 0.6667, 0.3333, 0.2021], ["Ga", 0.8333, 0.6667, 0.2021], ["Ga", 0.8333, 0.1667, 0.2021], ["N", 0.1667, 0.6667, 0.2146], ["N", 0.3333, 1.0, 0.2146], ["N", 0.1667, 0.1667, 0.2146], ["N", 0.3333, 0.5, 0.2146], ["N", 0.5, 0.8333, 0.2146], ["N", 0.5, 0.3333, 0.2146], ["N", 0.6667, 0.6667, 0.2146], ["N", 0.8333, 1.0, 0.2146], ["N", 0.6667, 0.1667, 0.2146], ["N", 0.8333, 0.5, 0.2146], ["N", 0.0, 0.8333, 0.2146], ["N", 1.0, 0.3333, 0.2146], ["H", 0.3333, 1.0, 0.2344], ["H", 0.1667, 0.1667, 0.2344], ["H", 0.3333, 0.5, 0.2344], ["H", 0.5, 0.8333, 0.2344], ["H", 0.6667, 0.6667, 0.2344], ["H", 0.6667, 0.1667, 0.2344], ["H", 0.8333, 0.5, 0.2344], ["H", 0.0, 0.8333, 0.2344], ["H", 1.0, 0.3333, 0.2344], ["O", 0.178, 0.3815, 0.663], ["Si", 0.6594, 0.564, 0.6712], ["O", 0.5683, 0.3085, 0.7673], ["Ba", 0.6304, 0.7285, 0.7293], ["O", 0.8922, 0.3578, 0.786], ["O", 0.1801, 0.9761, 0.857], ["Si", 0.9039, 0.3285, 0.6004], ["Ba", 0.5607, 0.353, 0.9341], ["O", 0.5263, 0.5456, 0.6874], ["Ba", 0.54, 0.2805, 0.6265], ["Si", 0.0238, 0.0393, 0.7296], ["O", 0.9394, 0.9579, 0.9621], ["Ba", 0.924, 0.0954, 0.7852], ["Ba", 0.7953, 0.8232, 0.6195], ["O", 0.2776, 0.6676, 0.9623], ["O", 0.6945, 0.0213, 0.8104], ["O", 0.474, 0.768, 0.7952], ["Ba", 0.883, 0.7228, 0.928], ["Si", 0.5798, 0.4199, 0.7457], ["Si", 0.1782, 0.3155, 0.8228], ["O", 0.3339, 0.1895, 0.583], ["O", 0.628, 0.5773, 0.909], ["O", 0.0068, 0.1753, 0.7356], ["Ba", 0.8158, 0.135, 0.8567], ["O", 0.2215, 0.8353, 0.7268], ["Ba", 0.4535, 0.417, 0.8682], ["O", 0.2316, 0.1803, 0.891], ["O", 0.8984, 0.9192, 0.7114], ["O", 0.4826, 0.9576, 0.5813], ["Si", 0.9295, 0.0871, 0.9478], ["O", 0.8472, 0.1887, 0.5825], ["Si", 0.4508, 0.9547, 0.8844], ["O", 0.0632, 0.1687, 0.9289], ["Ba", 0.9948, 0.7138, 0.7571], ["O", 0.5187, 0.3189, 0.7184], ["O", 0.3103, 0.4977, 0.6212], ["O", 0.786, 0.3316, 0.6184], ["O", 0.5465, 0.814, 0.6171], ["O", 0.2199, 0.0025, 0.6188], ["O", 0.8031, 0.8036, 0.5693], ["O", 0.6844, 0.4268, 0.6762], ["O", 0.4536, 0.1786, 0.6739], ["O", 0.3421, 0.7947, 0.8769], ["O", 0.0003, 0.4838, 0.9674], ["Si", 0.2278, 0.0842, 0.8318], ["Si", 0.1467, 0.2602, 0.9031], ["Ba", 0.88, 0.3223, 0.736], ["O", 0.6876, 0.8525, 0.6791], ["Si", 0.1156, 0.6245, 0.9533], ["O", 0.2838, 0.4413, 0.8411], ["Si", 0.972, 0.4225, 0.8134], ["O", 0.1239, 0.1527, 0.8331], ["Ba", 0.2867, 0.35, 0.7042], ["O", 0.19, 0.6879, 0.684], ["O", 0.0989, 0.9145, 0.9072], ["O", 0.6776, 0.2092, 0.9295], ["O", 0.5281, 0.9473, 0.9126], ["O", 0.7351, 0.5541, 0.7427], ["O", 0.8064, 0.6986, 0.6825], ["O", 0.3554, 0.6722, 0.5813], ["Ba", 0.4648, 0.6669, 0.9258], ["Si", 0.1696, 0.8346, 0.6118], ["O", 0.3876, 0.2096, 0.8341], ["O", 0.0254, 0.3093, 0.8228], ["Si", 0.2213, 0.6957, 0.7152], ["O", 0.0097, 0.9571, 0.7569], ["O", 0.3661, 0.0404, 0.8941], ["O", 0.1759, 0.0911, 0.7168], ["O", 0.2755, 0.4184, 0.9074], ["Ba", 0.3028, 0.9536, 0.9419], ["O", 0.6651, 0.9481, 0.7603], ["Si", 0.6428, 0.0552, 0.9351], ["O", 0.9387, 0.1941, 0.97], ["Si", 0.3422, 0.516, 0.5903], ["O", 0.1364, 0.8104, 0.5813], ["O", 0.9563, 0.9477, 0.6604], ["O", 0.1985, 0.9851, 0.807], ["Si", 0.1694, 0.3521, 0.6327], ["O", 0.0984, 0.631, 0.9227], ["O", 0.975, 0.4695, 0.5824], ["Ba", 0.2964, 0.1521, 0.7679], ["O", 0.5393, 0.668, 0.9741], ["O", 0.0512, 0.0386, 0.5849], ["O", 0.1954, 0.2237, 0.6232], ["O", 0.4595, 0.4651, 0.749], ["O", 0.3774, 0.7135, 0.7204], ["Si", 0.2097, 0.0221, 0.8873], ["O", 0.3624, 0.181, 0.963], ["Ba", 0.1258, 0.5283, 0.8767], ["Si", 0.1937, 0.1141, 0.6015], ["O", 0.1035, 0.5614, 0.7322], ["O", 0.1071, 0.5785, 0.8105], ["O", 0.6991, 0.5051, 0.9752], ["O", 0.6764, 0.2172, 0.7036], ["O", 0.2172, 0.3145, 0.7925], ["Ba", 0.1808, 0.9421, 0.6759], ["O", 0.2029, 0.3907, 0.5778], ["O", 0.0964, 0.7561, 0.9663], ["O", 0.7747, 0.0217, 0.9333], ["O", 0.0472, 0.7422, 0.6315], ["O", 0.5559, 0.9889, 0.9627], ["Ba", 0.6218, 0.2353, 0.8107], ["O", 0.4795, 0.0013, 0.7834], ["O", 0.0258, 0.3408, 0.6213], ["O", 0.8658, 0.3962, 0.8375], ["O", 0.3067, 0.8153, 0.6187], ["O", 0.556, 0.0436, 0.8619], ["O", 0.6441, 0.574, 0.6403], ["Ba", 0.2943, 0.5547, 0.7712], ["Si", 0.5799, 0.9305, 0.7876], ["Ba", 0.4287, 0.6914, 0.6623], ["O", 0.0339, 0.2618, 0.8839], ["Ba", 0.4947, 0.9978, 0.7314], ["O", 0.4845, 0.523, 0.5804], ["Si", 0.5825, 0.2797, 0.6928], ["Ba", 0.9657, 0.5166, 0.6556], ["Si", 0.4335, 0.8256, 0.6004], ["Si", 0.8381, 0.8657, 0.6815], ["Ba", 0.3117, 0.8306, 0.8242]]}, "definitions": "The barrier for holes is the channel's valence edge less the insulator's, and that for electrons is the insulator's conduction edge less the channel's. By our own rule, the glass's valence edge passes over one filled level for every 20 anions, which in oxides usually puts it 0.2 to 0.7 eV under the highest, and with nitrogen can put it further. Its conduction edge passes over up to as many empty levels that are spread over fewer than ten atoms.", "run_times": ["r²SCAN and HSE06 on the channel's crystal (4 atoms): 11 s on 16 vCPUs (Intel Xeon).", "melt, quench and vibrations of the glass with PET-MAD, 6 runs (105 atoms): 1,019 to 1,570 s each on 4 vCPUs (AMD EPYC, Intel Xeon).", "r²SCAN relaxation of the glass in the DFT code, 6 runs (105 atoms): 133 to 418 s each on 16 vCPUs (AMD EPYC).", "levels of the glass in the DFT code, once with HSE06 and twice with dielectric-dependent PBE0, 6 runs (105 atoms): 228 to 705 s each on 16 vCPUs (AMD EPYC, Intel Xeon).", "melt and quench of the insulator on the channel with PET-MAD, 10 runs (287 atoms): 777 to 1,509 s each on 16 vCPUs (AMD EPYC, Intel Xeon).", "r²SCAN relaxation of the stack in the DFT code, 10 runs (377 atoms): 373 to 1,423 s each on 16 vCPUs (AMD EPYC, Intel Xeon)."]}